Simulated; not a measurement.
{"formula": "MnIr5", "space_group": "Cmmm", "property": "phonon-limited electrical resistivity", "method": {"name": "Harmonic phonons and their coupling to each spin's electrons by linear response in PBEsol, without spin–orbit coupling, and then the Boltzmann equation with the spins held in the ground state's order, whose result our own script scales to the converged plasma energies", "program": "dft", "known_error": "It leaves out magnons and disorder of the spins, and in our tests it gave 0.24 to 0.79 times the measured resistivities of seven magnets that are ordered at 300 K, and Fe's current a polarisation of 21%, against 77% measured in a film (arXiv:2412.20531)."}, "notes": ["Its metals are perfectly ordered here, and a real alloy of them may not be. The resistivity is the ordered model's. Scattering by disorder is left out, and can far outweigh the phonons', so the disordered alloy's may be many times higher.", "The mesh of phonons stands for a supercell 11 Å wide.", "The resistivity that is given without an axis is the inverse of the conductivity's mean over directions, any mean free path is a mean too, and each plasma energy a root mean square.", "Magnons and disorder of the spins are left out. They add to the resistivity and mix the two spins' currents, the more so the nearer the ordering temperature is, which isn't calculated here. Spin–orbit coupling, which mixes the spins, is left out too, and may matter with Ir.", "A magnet's phonons are interpolated plainly, with no correction from the mesh for the Fermi surface, which can put λ a fifth or more off.", "These numbers are for spins that are held in order, which can itself make directions differ. If the real crystal orders only below 300 K, or not at all, then at 300 K its current isn't polarised, and any disordered moments may scatter more than the phonons do.", "It's in PBEsol since we don't run r²SCAN's linear response on magnets.", "The remaining notes are on the crystal's structure and ground state.", "r²SCAN can give a metal moments that are too large, or that the real one lacks, and can choose the wrong order."], "caution": "Some of these results are doubtful; see the notes after them.", "values": {"resistivity_300K_microohm_cm": 11, "resistivity_by_axis_300K_microohm_cm": {"a": 10, "b": 14, "c": 8.8}, "current_weighted_mean_free_path_300K_nm": 6.8, "currents_spin_polarisation_towards_the_majority_percent": 22, "largest_size_of_that_polarisation_along_any_direction_percent": 37, "carriers_by_spin": {"majority": {"plasma_energy_eV": 5.5, "states_at_fermi_level_per_eV_per_atom": 0.45, "electron_phonon_coupling_lambda": 0.44, "transport_electron_phonon_coupling": 0.47}, "minority": {"plasma_energy_eV": 4.0, "states_at_fermi_level_per_eV_per_atom": 0.31, "electron_phonon_coupling_lambda": 0.38, "transport_electron_phonon_coupling": 0.39}}}, "structure": {"cell": {"a": 3.827, "b": 11.499, "c": 3.825}, "sites": [["Mn", "2a", 0, 0, 0], ["Ir", "2c", 0.5, 0, 0.5], ["Ir", "4i", 0, 0.3333, 0], ["Ir", "4j", 0, 0.1667, 0.5]], "relaxed_in": "r²SCAN", "starting_structure": "a calculated one from the Alexandria database"}, "ground_state": {"method": "r²SCAN", "program": "dft", "energy_above_hull_meV_per_atom": 22, "magnetic_order": "ferromagnetic"}, "notes_on_the_results": {"notes": ["The values aren't for the structure given, but for the one to which it relaxes again in PBEsol, where its volume is 2.8% smaller. The moments within its atoms' spheres are 40% below the ground state's, and its net moment is 1.67 μB per formula unit, against the ground state's 2.10.", "The current is shared between the spins by Ziman's formula, as if only phonons scattered, and no collision flipped a spin. Its polarisation is then +22% in the mean over directions, and runs from +16% to +37% with the direction.", "Any mean free path isn't scaled to the converged plasma energies, and its convergence wasn't checked. With an eighth of the points on the mesh for the Fermi surface, the resistivity differs by up to 4%. For any spin that carries much of the current, the full mesh's density of states is within 3% of the converged one. The phonons' own mesh wasn't refined. The phonons were calculated directly at none of the wavevectors that would double the primitive cell, so an instability there could be missed."]}, "run_times": {"this_property": ["PBEsol single point, 2 runs (6 atoms, spin-polarised): 6 s (120 k-points) and 24 s (972 k-points) on 4 vCPUs (Intel Xeon).", "PBEsol relaxation (6 atoms, 480 k-points, spin-polarised, 6 steps): 10 s on 16 vCPUs (Intel Xeon).", "PBEsol DFPT electron–phonon coupling with its ground state and Boltzmann resistivity (6 atoms, 405 k-points, 15-point q-mesh, 7,680-point fine k- and q-mesh, spin-polarised): 22 min on 60 vCPUs (AMD EPYC).", "Together these used 22 vCPU-hours."]}}